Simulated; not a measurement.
{"material": "Pd(001) on Sc₂O₃(110) (bixbyite structure)", "family": "metal films on oxides and halides", "design": {"metal": "Pd(001)", "substrate": "Sc2O3(110)"}, "interface": "Pd(001) on Sc₂O₃(110) (bixbyite structure)", "metal_structure": "fcc", "model": "A clean film on a clean face, at 0 K. It is strained to a common cell with at least six of its atoms to a layer, and never to a smaller one or a multiple of that, even where the two lattices match, so it usually meets the face at many different sites. The work of adhesion is the work to part them, or twice the metal's surface energy if that is less. The contact angle follows from it by the Young–Dupré equation.", "method": "r²SCAN+rVV10 with PAW at 450 eV, in the DFT code. The learned potential PET-MAD searched for the face's reconstruction and the film's placing, and DFT relaxed the lowest that it found, with the ceramic's lower half held and the film's outer layers rigid. There is no dipole correction. Each material's crystal and surface energy, and an insulator's band edges, were calculated once beforehand, and aren't among this design's timed runs.", "check_against_measurements": {"summary": "The work of adhesion was compared with published wetting, mostly read at second hand (Harding 1970, Ogino 1973, Li 1992, Gladkikh 2015, and others). Nearly all is of liquid drops, whose works were divided by 0.78, the median ratio of the liquids' measured tensions to the calculated surface energies. On 46 pairs, changes were 0.73 J/m² off, against 0.84 for predicting none, but changes of substrate alone were no better than predicting none, and Fe, Co and Ni on silica came out about 1 J/m² too low. So the least change is supported only for a change of metal. A single contact angle, fitted to all pairs, does better, at 0.60. Pairs that reacted in the laboratory were left out, though some are allowed here, such as Ti on MgO. The angle was not scored, and the height and the barrier are unchecked. Three pairs that were found later, on Y₂O₃ and BaTiO₃, were missed by 0.4 to 0.6 J/m², and leave those figures nearly as they are. Only 16 of the listed crystals were compared, so the rest are unchecked, as are films of Sb, Bi and compounds.", "properties": {"work of adhesion": {"bar": "missed, with an error in a change of 0.73 J/m² where at most 0.45 was allowed, and 73% of signs right where 80% were needed", "least_change_taken_as_resolved": "0.8 J/m²"}}, "failed": {"a work of adhesion's change between two substrates": "an error in a change of 0.68 J/m², against a bar of 0.45 and 0.60 for predicting no change"}}, "work_of_adhesion_J_per_m2": 1.36, "work_to_part_J_per_m2": 1.36, "work_to_part_before_sides_relax_J_per_m2": 1.54, "work_to_part_by_PET_MAD_J_per_m2": 0.92, "given_back_as_sides_relax_J_per_m2": {"film": 0.05, "ceramic": 0.14}, "contact_angle_degrees": 111, "metal_surface_energy_J_per_m2": 2.1, "ceramic_surface_energy_mean_of_both_faces_J_per_m2": 1.65, "first_layer_above_highest_ceramic_atom_angstrom": 2.0, "first_layer_to_nearest_ceramic_atom": {"Pd–Sc": {"least_angstrom": 2.66, "mean_angstrom": 3.01, "film_atoms": 9, "film_atoms_near_the_least": 6, "near_means_within_angstrom": 0.35}, "Pd–O": {"least_angstrom": 2.1, "mean_angstrom": 2.73, "film_atoms": 9, "film_atoms_near_the_least": 3, "near_means_within_angstrom": 0.35}}, "in_the_top_angstrom_of_a_cell_of_the_bare_face": "6 O and 4 Sc", "area_angstrom2": 68.1, "film_principal_strains": [0.0294, -0.0294], "angle_as_laid_between_film_shortest_in_plane_bond_and_face_shortest_repeat_degrees": 0.0, "k_mesh": [3, 3, 1], "electron_barrier_with_HSE06_edges_eV": 3.01, "ceramic_HSE06_gap_on_its_mesh_eV": 5.7, "barrier_range_over_the_middle_atoms_eV": 0.25, "barrier_definition": "The bulk's HSE06 conduction edge, lined up on the electrostatic potential at the slab's middle atoms, less the slab's r²SCAN+rVV10 Fermi level. The range is the span of those atoms' line-ups. That span is between single sites of a thin, relaxed slab, and isn't the mean's error. In 173 test designs the innermost atoms alone moved the mean by at most about 0.25 eV.", "bulk_HSE06_and_r2SCAN_edges_seconds_on_16_CPUs": 738, "structure_relaxed_by_PET_MAD": {"cell_angstrom": [[-2.833, 8.012, 0.0], [-8.498, 0.0, 0.0], [0.0, 0.0, 31.538]], "elements": ["Sc", "O", "O", "O", "Sc", "Sc", "O", "O", "O", "Sc", "O", "Sc", "O", "O", "Sc", "Sc", "O", "O", "Sc", "O", "Sc", "O", "O", "O", "Sc", "Sc", "O", "O", "O", "Sc", "O", "Sc", "O", "O", "Sc", "Sc", "O", "O", "Sc", "O", "Sc", "O", "O", "O", "Sc", "Sc", "O", "O", "O", "Sc", "O", "Sc", "O", "O", "Sc", "Sc", "O", "O", "Sc", "O", "Sc", "O", "O", "O", "Sc", "Sc", "O", "O", "O", "Sc", "O", "Sc", "O", "O", "Sc", "Sc", "O", "O", "Sc", "O", "Pd", "Pd", "Pd", "Pd", "Pd", "Pd", "Pd", "Pd", "Pd", "Pd", "Pd", "Pd", "Pd", "Pd", "Pd", "Pd", "Pd", "Pd", "Pd", "Pd", "Pd", "Pd", "Pd", "Pd", "Pd", "Pd", "Pd", "Pd", "Pd", "Pd", "Pd", "Pd", "Pd", "Pd", "Pd", "Pd"], "positions_angstrom": [[-7.443, 5.086, 5.617], [-3.142, 1.201, 5.5], [-3.72, 6.732, 5.508], [-8.065, 7.026, 5.58], [-4.467, 2.662, 5.794], [-10.151, 6.725, 5.796], [-7.642, 0.672, 5.874], [-9.337, 4.728, 5.83], [-6.386, 3.327, 5.669], [-1.221, 0.722, 5.96], [-3.653, 3.979, 7.0], [-6.903, 7.855, 7.01], [-6.36, 5.746, 7.156], [-9.188, 2.316, 7.304], [-4.261, 5.977, 7.326], [-7.137, 2.012, 7.245], [-5.024, 1.665, 7.42], [-2.196, 6.198, 7.683], [-1.625, 4.112, 7.621], [-4.843, 7.965, 7.674], [-4.477, 3.147, 8.888], [-7.681, 0.73, 8.933], [-7.677, 7.304, 8.915], [-6.605, 3.238, 8.996], [-6.884, 5.288, 9.134], [-1.202, 1.279, 9.107], [-8.908, 4.862, 9.195], [-4.722, 5.174, 9.267], [-2.437, 3.002, 9.269], [-9.705, 6.878, 9.362], [-2.162, 0.096, 10.507], [-6.889, 1.864, 10.559], [-4.737, 2.042, 10.587], [-2.42, 5.863, 10.77], [-7.082, 8.01, 10.808], [-1.422, 4.009, 10.836], [-8.91, 2.149, 10.91], [-6.601, 5.97, 11.083], [-4.452, 6.153, 11.085], [-9.168, 7.912, 11.157], [-1.622, 1.147, 12.325], [-8.909, 4.988, 12.416], [-6.603, 2.812, 12.412], [-2.426, 3.138, 12.482], [-10.115, 6.719, 12.574], [-4.458, 2.717, 12.589], [-4.74, 4.774, 12.665], [-3.652, 0.72, 12.728], [-3.651, 7.285, 12.733], [-6.884, 4.868, 12.846], [-9.284, 7.996, 13.992], [-9.719, 3.854, 14.067], [-0.686, 1.779, 14.062], [-6.332, 6.331, 14.263], [-7.085, 1.997, 14.286], [-4.254, 6.007, 14.307], [-2.17, 5.668, 14.364], [-4.995, 2.239, 14.575], [-4.447, 0.142, 14.546], [-7.673, 4.013, 14.654], [-10.128, 7.118, 15.802], [-4.85, 4.747, 15.957], [-2.037, 3.264, 15.904], [-3.756, 7.241, 15.913], [-1.237, 1.259, 16.06], [-6.865, 5.275, 16.13], [-3.278, 0.869, 16.177], [-7.589, 1.176, 16.151], [-8.061, 6.996, 16.25], [-4.095, 2.846, 16.403], [-7.786, 4.065, 17.458], [-3.957, 5.835, 17.515], [-10.401, 5.98, 17.442], [-5.315, 1.793, 17.69], [-1.378, 4.027, 17.704], [-7.139, 8.019, 17.72], [-5.871, 6.444, 17.932], [-0.895, 1.931, 18.011], [-7.304, 2.175, 17.873], [-3.47, 3.917, 18.132], [-5.329, 6.709, 19.993], [-6.25, 9.373, 20.184], [-8.789, 8.545, 20.152], [-11.289, 7.61, 20.145], [-7.148, 12.012, 20.065], [-9.711, 11.236, 20.3], [-12.235, 10.256, 20.097], [-7.862, 5.888, 20.166], [-13.164, 12.992, 20.273], [-3.597, 5.867, 22.117], [-4.521, 8.476, 22.093], [-7.025, 7.626, 22.123], [-9.553, 6.783, 22.131], [-5.435, 11.174, 22.138], [-7.963, 10.315, 22.14], [-10.522, 9.419, 22.144], [-8.889, 13.005, 22.111], [-11.437, 12.092, 22.158], [-5.298, 6.753, 24.092], [-6.242, 9.424, 24.092], [-8.76, 8.534, 24.092], [-11.278, 7.643, 24.092], [-7.186, 12.095, 24.092], [-9.704, 11.204, 24.092], [-12.222, 10.314, 24.092], [-7.816, 5.863, 24.092], [-13.166, 12.985, 24.092], [-3.566, 5.863, 26.038], [-4.511, 8.534, 26.038], [-7.029, 7.643, 26.038], [-9.547, 6.753, 26.038], [-5.455, 11.204, 26.038], [-7.973, 10.314, 26.038], [-10.491, 9.424, 26.038], [-8.917, 12.985, 26.038], [-11.435, 12.095, 26.038]]}, "structure_relaxed_by_DFT": {"cell_angstrom": [[-2.833, 8.012, 0.0], [-8.498, 0.0, 0.0], [0.0, 0.0, 31.538]], "elements": ["Sc", "O", "O", "O", "Sc", "Sc", "O", "O", "O", "Sc", "O", "Sc", "O", "O", "Sc", "Sc", "O", "O", "Sc", "O", "Sc", "O", "O", "O", "Sc", "Sc", "O", "O", "O", "Sc", "O", "Sc", "O", "O", "Sc", "Sc", "O", "O", "Sc", "O", "Sc", "O", "O", "O", "Sc", "Sc", "O", "O", "O", "Sc", "O", "Sc", "O", "O", "Sc", "Sc", "O", "O", "Sc", "O", "Sc", "O", "O", "O", "Sc", "Sc", "O", "O", "O", "Sc", "O", "Sc", "O", "O", "Sc", "Sc", "O", "O", "Sc", "O", "Pd", "Pd", "Pd", "Pd", "Pd", "Pd", "Pd", "Pd", "Pd", "Pd", "Pd", "Pd", "Pd", "Pd", "Pd", "Pd", "Pd", "Pd", "Pd", "Pd", "Pd", "Pd", "Pd", "Pd", "Pd", "Pd", "Pd", "Pd", "Pd", "Pd", "Pd", "Pd", "Pd", "Pd", "Pd", "Pd"], "positions_angstrom": [[-7.443, 5.086, 5.617], [-3.142, 1.201, 5.5], [-3.72, 6.732, 5.508], [-8.065, 7.026, 5.58], [-4.467, 2.662, 5.794], [-10.151, 6.725, 5.796], [-7.642, 0.672, 5.874], [-9.337, 4.728, 5.83], [-6.386, 3.327, 5.669], [-1.221, 0.722, 5.96], [-3.653, 3.979, 7.0], [-6.903, 7.855, 7.01], [-6.36, 5.746, 7.156], [-9.188, 2.316, 7.304], [-4.261, 5.977, 7.326], [-7.137, 2.012, 7.245], [-5.024, 1.665, 7.42], [-2.196, 6.198, 7.683], [-1.625, 4.112, 7.621], [-4.843, 7.965, 7.674], [-4.477, 3.147, 8.888], [-7.681, 0.73, 8.933], [-7.677, 7.304, 8.915], [-6.605, 3.238, 8.996], [-6.884, 5.288, 9.134], [-1.202, 1.279, 9.107], [-8.908, 4.862, 9.195], [-4.722, 5.174, 9.267], [-2.437, 3.002, 9.269], [-9.705, 6.878, 9.362], [-2.162, 0.096, 10.507], [-6.889, 1.864, 10.559], [-4.737, 2.042, 10.587], [-2.42, 5.863, 10.77], [-7.082, 8.01, 10.808], [-1.422, 4.009, 10.836], [-8.91, 2.149, 10.91], [-6.601, 5.97, 11.083], [-4.452, 6.153, 11.085], [-9.168, 7.912, 11.157], [-1.623, 1.147, 12.318], [-8.908, 4.992, 12.416], [-6.606, 2.816, 12.413], [-2.428, 3.141, 12.481], [-10.116, 6.72, 12.568], [-4.458, 2.717, 12.58], [-4.737, 4.774, 12.669], [-3.654, 0.72, 12.729], [-3.653, 7.287, 12.738], [-6.881, 4.872, 12.842], [-9.292, 8.001, 13.989], [-9.714, 3.859, 14.057], [-0.681, 1.78, 14.054], [-6.331, 6.336, 14.266], [-7.085, 2.002, 14.279], [-4.253, 6.009, 14.3], [-2.17, 5.668, 14.367], [-4.998, 2.241, 14.571], [-4.455, 0.145, 14.54], [-7.671, 4.014, 14.656], [-10.135, 7.125, 15.798], [-4.844, 4.746, 15.949], [-2.036, 3.268, 15.889], [-3.762, 7.243, 15.913], [-1.234, 1.26, 16.045], [-6.862, 5.285, 16.125], [-3.276, 0.865, 16.167], [-7.595, 1.18, 16.147], [-8.073, 7.001, 16.244], [-4.089, 2.842, 16.378], [-7.783, 4.061, 17.447], [-3.972, 5.831, 17.498], [-10.412, 5.975, 17.431], [-5.322, 1.795, 17.652], [-1.378, 4.029, 17.679], [-7.144, 8.021, 17.702], [-5.888, 6.436, 17.907], [-0.903, 1.941, 17.984], [-7.305, 2.173, 17.864], [-3.464, 3.913, 18.119], [-5.307, 6.761, 19.969], [-6.252, 9.386, 20.161], [-8.768, 8.54, 20.118], [-11.254, 7.619, 20.099], [-7.177, 12.023, 20.032], [-9.714, 11.213, 20.279], [-12.241, 10.265, 20.06], [-7.848, 5.886, 20.105], [-13.166, 12.996, 20.228], [-3.598, 5.877, 22.059], [-4.52, 8.48, 22.041], [-7.027, 7.614, 22.073], [-9.548, 6.768, 22.085], [-5.446, 11.176, 22.08], [-7.966, 10.311, 22.094], [-10.519, 9.403, 22.092], [-8.891, 13.002, 22.054], [-11.448, 12.088, 22.095], [-5.303, 6.744, 24.01], [-6.247, 9.415, 24.01], [-8.765, 8.525, 24.01], [-11.283, 7.635, 24.01], [-7.191, 12.086, 24.01], [-9.71, 11.196, 24.01], [-12.228, 10.305, 24.01], [-7.821, 5.854, 24.01], [-13.172, 12.976, 24.01], [-3.572, 5.854, 25.956], [-4.516, 8.525, 25.956], [-7.034, 7.635, 25.956], [-9.552, 6.744, 25.956], [-5.46, 11.196, 25.956], [-7.978, 10.305, 25.956], [-10.496, 9.415, 25.956], [-8.923, 12.976, 25.956], [-11.441, 12.086, 25.956]]}, "run_times": ["search of a film's placings with PET-MAD (116 atoms): 77 s on 16 vCPUs (AMD EPYC).", "r²SCAN+rVV10 relaxation of a slab, 5 runs (36 to 116 atoms): 53 to 232 s each on 16 vCPUs (AMD EPYC).", "r²SCAN+rVV10 levels of a slab (116 atoms): 214 s on 16 vCPUs (Intel Xeon)."]}